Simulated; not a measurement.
{"title": "On fluorinated monoclinic HfO₂(-111), with 18.3 F per nm², one Hf atom takes 2 OCH₃ in exchange for the surface's halide", "sort": "ligand exchange", "process": "A model of a step in thermal atomic layer etching. Materials and reagents are varied systematically, so this pair needn't be a known or workable etch.", "surface": "fluorinated monoclinic HfO₂(-111), with 18.3 F per nm². The reacting atom is one of the top Hf atoms, chosen for its bonds to F. As prepared it has 5 F and 3 O as neighbours, of which 1 F is terminal. But the starting surface here is a rebuilt form that a search found, 1.19 eV below the prepared one in r²SCAN+rVV10, in which the Hf atom has already come out onto the surface, 6.3 Å from its site, and has 6 F as neighbours. An O and an F have also traded sites 8 Å from that atom, which gives 0.2 eV of that gain.", "notation": "Each energy is that of its equation's right side less the left, so it's negative where energy is released. What isn't in square brackets is a gas.", "series": [{"series": "On fluorides and fluorinated surfaces, a metal atom takes 2 OCH₃ in exchange for the surface's halide", "what_changes": "the surface", "here": "fluorinated monoclinic HfO₂(-111), with 18.3 F per nm²"}, {"series": "On surfaces of HfO₂ that end in a halide, a metal atom takes 2 OCH₃ in exchange for the surface's halide", "what_changes": "the face or the site", "here": "fluorinated monoclinic HfO₂(-111), with 18.3 F per nm²"}, {"series": "On fluorinated monoclinic HfO₂(-111), with 18.3 F per nm², one Hf atom takes 2 of an anionic ligand in exchange for the surface's halide", "what_changes": "the ligand", "here": "OCH₃"}, {"series": "On fluorinated monoclinic HfO₂(-111), with 18.3 F per nm², one Hf atom takes one OCH₃ after another", "what_changes": "their number", "here": 2}], "method": {"slab": "The slab was cut from the bulk crystal, with 3 trilayers, of which the lowest is held. Some of the top layer's O were each exchanged for two F, at places that were sought with the learned potential PET-MAD and ranked in r²SCAN+rVV10. That layer is an oxyfluoride, with about a quarter of the F below the surface. Its back has the same ending, which is held too. For this record DFT relaxed all but the 48 held atoms of the slab's 132 (Hf₃₆O₄₈F₄₈), in a periodic cell of 11.87 by 12.09 Å at 114° (1.31 nm²) that is 30 Å high.", "dft": "Plane-wave PAW DFT in our DFT code, with a cutoff of 570 eV (around which the plane waves fade out), the Γ point alone, Gaussian smearing of 0.02 eV and a dipole correction. Each gas is one molecule in a box, at the same cutoff. Structures were converged on r²SCAN+rVV10's own forces, to 0.03 eV/Å unless a doubt says otherwise, by our optimiser, in which a learned potential only chooses the next point. Each energy is then a single point with a search for lower electronic states, magnetic ones included. The values in HSE06-D3(BJ), rev-vdW-DF2, RPBE and ωB97M-V are such single points on r²SCAN+rVV10's structures, and not those methods' own minima or saddles. RPBE has no dispersion term, so can put a state that dispersion binds, as it does a large adsorbed molecule, far too high.", "search": "Each changed surface was searched with the potential PET-MAD-S 1.6, learned from r²SCAN without spin, with D3(BJ) added, in 432 to 816 relaxations from random starts, short hot dynamics, ligands placed anew and hops of anions. Only forms in which every ligand is whole and bonded to the reacting atom, and no other metal atom has moved by over 1.6 Å, were counted. Those counts include a deeper search, from new starts and with more moves of anions, for the starting surface, the surface with 1 OCH₃ on its Hf atom and 1 F fewer, the surface with 2 OCH₃ on its Hf atom and 2 F fewer and the surface without its Hf atom and 4 F. The prepared surface stays the start unless DFT puts another form over 0.1 eV lower. For the surface with 1 OCH₃ on its Hf atom and 1 F fewer, DFT also relaxed a form that was found from another start, or on the matching slab of Zr. For the surface with 2 OCH₃ on its Hf atom and 2 F fewer, DFT also relaxed a form that was found from another start, or on the matching slab of Zr. A further search began from a form of the state before that DFT had relaxed. More starts were then made from these states' forms and their relatives' (with other ligands, or more or fewer, on this slab or a like one), and most were first relaxed and ranked with a second learned potential. Such a start led DFT to the given form of [the starting surface], [the surface with 1 OCH₃ on its Hf atom and 1 F fewer], [the surface with 2 OCH₃ on its Hf atom and 2 F fewer] and [the surface without its Hf atom and 4 F]. This record's counts and times leave out that ranking, and the starts that weren't kept. Molecules' shapes and spins were searched with the learned potential OrbMol-v2. DFT relaxed the lowest one or few of each, and its own lowest is given. A lower form may exist."}, "known_errors": ["This sort missed our check against the temperatures at which chlorosilanes and TiCl₄ begin to etch fluoride powders, which tests only an order. Over 17 cases, the energy of an atom's whole removal from one flat face in r²SCAN+rVV10 put 28 of 38 like pairs (74%) in the measured order, where the mark was 75% and chance gives 50%. Those cases rest on seven slabs, and no other ligand or sort of surface was tested.", "A search with twice the effort and another seed led DFT to a form of one of the changed surfaces over 0.1 eV lower in 11 of 46 repeated cases (by up to 1.33 eV). Those repeats were made without any deeper search. On halides, slabs with 1.5 to 2.1 times the atoms changed 12 cases' energies by 0.076 eV on average (2.1% of their mean size), and by at most 0.22. VASP, on the same structures and where it found the same total moments, changed 26 cases' energies by 0.035 eV on average (1.3% of their mean size), and by at most 0.18. A finer k-mesh changed 24 cases' energies by 0.007 eV on average (0.2% of their mean size), and by at most 0.08.", "With two or more ligands on the atom, one search alone can miss a far lower form. ", "Molecules and crystals passed our check of the changes between like cases, against measured or tabulated enthalpies, which include the vibrations that these energies lack. r²SCAN+rVV10's mean errors, with their shares of the enthalpies' mean size, were 0.17 eV (5%) for 19 sublimations of halides, 0.10 eV (9%) for 13 gaseous dimers and adducts, 0.31 eV (33%) for 9 gas reactions that each exchange two to four F for Cl (half of it from InF₃ alone) and 0.33 eV (35%) for 4 reactions that form gaseous acetylacetonates. In the first two groups its values mostly lie above the enthalpies. On r²SCAN+rVV10's structures the four shares were 4, 8, 50 and 52% in HSE06-D3(BJ); 11, 10, 39 and 46% in rev-vdW-DF2; 43, 42, 41 and 53% in RPBE; 4, 5, 35 and 24% in ωB97M-V.", "Energies are electronic ones, extrapolated to no smearing, with no zero-point, thermal or entropy terms and no spin–orbit coupling. They hold for this slab and coverage, and the slab's size wasn't varied for this case.", "These are differences between minima. No barrier was calculated, nor any decomposition of the ligands, and each gas is the one written molecule, though some would condense or form larger ones."], "doubts": ["Some of these results are doubtful; see the notes after them."], "values": [{"quantity": "energy to take up the last ligand from its acid", "definition": "[the surface with 1 OCH₃ on its Hf atom and 1 F fewer] + CH₃OH → [the surface with 2 OCH₃ on its Hf atom and 2 F fewer] + HF", "eV": {"r²SCAN+rVV10": -0.03, "HSE06-D3(BJ)": -0.1, "rev-vdW-DF2": -0.05, "RPBE": 0.28, "ωB97M-V": -0.09}, "agreement": "The 4 methods with dispersion agree on the sign, and span 0.07 eV."}, {"quantity": "energy for the atom to leave with its ligands", "definition": "[the surface with 2 OCH₃ on its Hf atom and 2 F fewer] → [the surface without its Hf atom and 4 F] + HfF₂(OCH₃)₂", "eV": {"r²SCAN+rVV10": 3.62, "HSE06-D3(BJ)": 3.23, "rev-vdW-DF2": 2.66, "RPBE": -0.1, "ωB97M-V": 3.77}, "agreement": "The 4 methods with dispersion agree on the sign, and span 1.11 eV, or 31% of r²SCAN+rVV10's value. RPBE, without dispersion, has the opposite sign to r²SCAN+rVV10."}, {"quantity": "energy for the atom to leave as its plain halide", "definition": "[the starting surface] → [the surface without its Hf atom and 4 F] + HfF₄", "eV": {"r²SCAN+rVV10": 2.78, "HSE06-D3(BJ)": 2.59, "rev-vdW-DF2": 2.19, "RPBE": 1.03, "ωB97M-V": 2.87}, "agreement": "The 4 methods with dispersion agree on the sign, and span 0.68 eV, or 24% of r²SCAN+rVV10's value. RPBE, without dispersion, has the same sign as r²SCAN+rVV10."}, {"quantity": "energy of the whole removal from this site", "definition": "[the starting surface] + 2 CH₃OH → [the surface without its Hf atom and 4 F] + HfF₂(OCH₃)₂ + 2 HF", "eV": {"r²SCAN+rVV10": 3.58, "HSE06-D3(BJ)": 3.3, "rev-vdW-DF2": 2.94, "RPBE": 1.94, "ωB97M-V": 3.62}, "agreement": "The 4 methods with dispersion agree on the sign, and span 0.68 eV, or 19% of r²SCAN+rVV10's value. RPBE, without dispersion, has the same sign as r²SCAN+rVV10."}, {"quantity": "energy to take up the last ligand from another reagent", "definition": "[the surface with 1 OCH₃ on its Hf atom and 1 F fewer] + Si(CH₃)₃(OCH₃) → [the surface with 2 OCH₃ on its Hf atom and 2 F fewer] + SiF(CH₃)₃", "eV": {"r²SCAN+rVV10": -0.58, "HSE06-D3(BJ)": -0.61, "rev-vdW-DF2": -0.56, "RPBE": -0.34, "ωB97M-V": -0.6}, "agreement": "The 4 methods with dispersion agree on the sign, and span 0.05 eV, or 9% of r²SCAN+rVV10's value. RPBE, without dispersion, has the same sign as r²SCAN+rVV10."}, {"quantity": "energy of the whole removal from this site by that reagent", "definition": "[the starting surface] + 2 Si(CH₃)₃(OCH₃) → [the surface without its Hf atom and 4 F] + HfF₂(OCH₃)₂ + 2 SiF(CH₃)₃", "eV": {"r²SCAN+rVV10": 2.49, "HSE06-D3(BJ)": 2.28, "rev-vdW-DF2": 1.93, "RPBE": 0.71, "ωB97M-V": 2.58}, "agreement": "The 4 methods with dispersion agree on the sign, and span 0.65 eV, or 26% of r²SCAN+rVV10's value. RPBE, without dispersion, has the same sign as r²SCAN+rVV10."}], "notes": ["With 1 OCH₃, 1 of the surface's own O has changed site. That state's energy includes this, on which the methods can differ much.", "With 1 OCH₃, the Hf atom has moved 6.5 Å from its place in the rebuilt surface.", "With 2 OCH₃, 1 of the surface's own O has changed site. That state's energy includes this, on which the methods can differ much.", "With 2 OCH₃, the Hf atom has moved 6.6 Å from its place in the rebuilt surface."], "states": {"about": "All of these are r²SCAN+rVV10's, unless a key names another method. An atom's number is its place in the cell, and a bonded neighbour is any atom within about 1.3 times the sum of the covalent radii. A slab's gap and edges are those of the whole thin slab at its k-points, surface states and underside included, so they aren't the material's own. Where a molecule has no bound empty level, its LUMO is a state of its box. The dipole is the whole cell's, and is positive where its positive end is on top. Numbers differ from state to state. Positions are those of the reacting atom, its ligands and their bonded neighbours, or of the atoms around a vacancy, with the vacuum along +z.", "each": [{"state": "the starting surface", "formula": "Hf₃₆O₄₈F₄₈", "other_starts_relaxed_by_dft_lie_higher_by_eV": [0.22, 0.35, 0.62, 0.67, 0.68, 0.76, 0.77, 0.9, 1.19], "bonded_neighbours_Å": {"Hf112": "F127 1.88, F131 1.89, F95 1.89, F125 2.19, F130 2.20, F128 2.22"}, "bonds_that_tie_it_to_the_surface_Å": {"Hf112": [2.19, 2.2, 2.22]}, "bader_charges_e": {"Hf112": 2.85}, "gap_eV": {"r²SCAN+rVV10": 5.09, "HSE06-D3(BJ)": 6.27}, "band_edges_from_the_vacuum_eV": {"r²SCAN+rVV10": {"highest_filled": -9.91, "lowest_empty": -4.83}, "HSE06-D3(BJ)": {"highest_filled": -10.78, "lowest_empty": -4.51}}, "dipole_e_Å": -0.24, "positions_Å": "F95 0.26 -3.77 18.75; Hf112 -0.50 -2.18 18.07; F125 -1.22 -0.74 16.59; F127 -1.98 -1.86 19.19; F128 0.85 -2.43 16.33; F130 -1.84 -3.41 16.84; F131 0.70 -0.86 18.68"}, {"state": "the surface with 1 OCH₃ on its Hf atom and 1 F fewer", "formula": "Hf₃₆CH₃O₄₉F₄₇", "other_starts_relaxed_by_dft_lie_higher_by_eV": [0.09, 0.23, 0.48, 0.5, 0.56, 0.71, 1.0, 1.0, 1.05, 1.06], "bonded_neighbours_Å": {"Hf111": "F123 1.88, F131 2.01, F126 2.01, F121 2.11, O132 2.02, O108 2.29"}, "bonds_that_tie_it_to_the_surface_Å": {"Hf111": [2.01, 2.01, 2.11, 2.29]}, "ligands'_bonds_to_metal_atoms_Å": ["OCH₃: O132–Hf102 2.20, O132–Hf111 2.02"], "rise_from_its_starting_place_Å": -0.85, "bader_charges_e": {"Hf111": 2.81, "O132": -1.23, "sum over the ligands": -0.6}, "gap_eV": {"r²SCAN+rVV10": 5.09, "HSE06-D3(BJ)": 6.28}, "dipole_e_Å": 0.43}, {"state": "the surface with 2 OCH₃ on its Hf atom and 2 F fewer", "formula": "Hf₃₆C₂H₆O₅₀F₄₆", "other_starts_relaxed_by_dft_lie_higher_by_eV": [0.12, 0.2, 0.2, 0.43, 0.46, 0.93, 0.94, 0.94, 0.98, 1.31], "bonded_neighbours_Å": {"Hf111": "F130 1.89, F125 2.03, F121 2.15, O131 2.02, O136 2.04, O108 2.26"}, "bonds_that_tie_it_to_the_surface_Å": {"Hf111": [2.03, 2.15, 2.26]}, "ligands'_bonds_to_metal_atoms_Å": ["OCH₃: O131–Hf111 2.02, O131–Hf113 2.21", "OCH₃: O136–Hf102 2.19, O136–Hf111 2.04"], "rise_from_its_starting_place_Å": -0.86, "bader_charges_e": {"Hf111": 2.78, "O131": -1.23, "O136": -1.24, "sum over the ligands": -1.21}, "gap_eV": {"r²SCAN+rVV10": 4.99, "HSE06-D3(BJ)": 6.18}, "band_edges_from_the_vacuum_eV": {"r²SCAN+rVV10": {"highest_filled": -8.47, "lowest_empty": -3.47}, "HSE06-D3(BJ)": {"highest_filled": -9.34, "lowest_empty": -3.16}}, "dipole_e_Å": 0.73, "positions_Å": "Hf102 -7.35 3.37 14.63; O108 -6.18 1.46 14.99; Hf111 -5.75 1.65 17.21; Hf113 -7.60 -0.28 14.98; F121 -4.29 2.96 16.33; F125 -4.23 0.60 16.38; F130 -5.52 1.72 19.09; O131 -7.18 0.23 17.09; C132 -7.65 -0.67 18.13; H133 -8.73 -0.56 18.22; H134 -7.40 -1.70 17.84; H135 -7.16 -0.42 19.07; O136 -6.93 3.25 16.78; C137 -7.22 4.28 17.78; H138 -6.49 5.08 17.69; H139 -8.22 4.65 17.62; H140 -7.15 3.82 18.77"}, {"state": "CH₃OH", "formula": "CH₄O", "bonded_neighbours_Å": {"H1": "O2 0.96"}, "bader_charges_e": {"H1": 0.56, "O2": -1.11}}, {"state": "HF", "formula": "HF", "bonded_neighbours_Å": {"H1": "F2 0.92"}, "bader_charges_e": {"H1": 0.72, "F2": -0.72}}, {"state": "the surface without its Hf atom and 4 F", "formula": "Hf₃₅O₄₈F₄₄", "other_starts_relaxed_by_dft_lie_higher_by_eV": [0.29, 0.32, 0.35, 0.35, 0.69, 0.93, 1.0, 1.0, 1.02, 1.18], "bonded_neighbours_Å": {"F124": "Hf105 1.89", "F126": "Hf111 1.89", "F121": "Hf103 1.89", "Hf105": "F124 1.89, F100 2.22, O93 2.11, O110 2.14, O88 2.18, O86 2.21, O80 2.23", "F123": "Hf106 1.90", "Hf112": "F127 1.87, F116 2.10, F99 2.22, F113 2.43, O85 2.05, O110 2.12, O88 2.14", "Hf106": "F123 1.90, F119 2.18, O89 2.10, O108 2.12, O85 2.14, O91 2.23, O79 2.27"}, "gap_eV": {"r²SCAN+rVV10": 5.04, "HSE06-D3(BJ)": 6.23}, "dipole_e_Å": -0.01, "positions_Å": "Hf105 -3.50 9.35 14.50; Hf106 2.61 13.06 14.53; Hf112 -0.61 10.79 15.18; F121 -6.46 10.78 16.63; F123 2.82 12.85 16.41; F124 -3.72 9.42 16.38; F126 -7.11 7.24 16.94"}, {"state": "HfF₂(OCH₃)₂", "formula": "HfC₂H₆O₂F₂", "bonded_neighbours_Å": {"Hf1": "O9 1.90, O4 1.90, F2 1.91, F3 1.91"}, "bader_charges_e": {"Hf1": 2.7, "F2": -0.72, "F3": -0.72, "O4": -1.26, "O9": -1.26}, "homo_lumo_gap_eV": {"r²SCAN+rVV10": 6.67, "HSE06-D3(BJ)": 7.27}, "positions_Å": "Hf1 8.11 7.62 9.37; F2 9.79 6.82 8.96; F3 6.79 6.25 9.57; O4 8.26 8.58 10.99; C5 8.32 9.40 12.13; H6 8.02 10.42 11.88; H7 7.65 9.02 12.90; H8 9.34 9.42 12.52; O9 7.60 8.76 7.94; C10 7.24 9.71 6.98; H11 7.88 9.62 6.10; H12 6.20 9.55 6.67; H13 7.33 10.72 7.38"}, {"state": "HfF₄", "formula": "HfF₄", "bonded_neighbours_Å": {"Hf1": "F5 1.89, F2 1.89, F4 1.89, F3 1.89"}, "bader_charges_e": {"Hf1": 2.78, "F5": -0.69}}, {"state": "Si(CH₃)₃(OCH₃)", "formula": "SiC₄H₁₂O", "bonded_neighbours_Å": {"Si1": "O14 1.65, C6 1.86, C10 1.87, C2 1.87"}, "bader_charges_e": {"Si1": 3.05, "C10": -0.73, "O14": -1.42}}, {"state": "SiF(CH₃)₃", "formula": "SiC₃H₉F", "bonded_neighbours_Å": {"Si1": "F2 1.61, C11 1.86, C3 1.86, C7 1.86"}, "bader_charges_e": {"Si1": 3.06, "F2": -0.88, "C11": -0.75}}]}, "notes_on_the_results": {"doubts": ["In the surface with 1 OCH₃ on its Hf atom and 1 F fewer, 3 atoms that lay over 6 Å from the site have moved by over 0.9 Å, so its energy includes a wider rearrangement, and may depend on the cell.", "In the surface with 2 OCH₃ on its Hf atom and 2 F fewer, 3 atoms that lay over 6 Å from the site have moved by over 0.9 Å, so its energy includes a wider rearrangement, and may depend on the cell."]}, "run_times": ["r²SCAN+rVV10 relaxation in our DFT code, with the learned potential PET-MAD choosing the steps, 48 runs (127 to 140 atoms): 49 to 262 s each on 16 vCPUs (AMD EPYC, AMD EPYC 9755, Intel Xeon, Intel Xeon 6975P-C).", "r²SCAN+rVV10 single point in our DFT code, with a search for lower electronic states, 48 runs (127 to 140 atoms): 107 to 541 s each on 16 vCPUs (AMD EPYC, AMD EPYC 9755, Intel Xeon, Intel Xeon 6975P-C).", "search for low forms with the learned potential PET-MAD and D3(BJ), 12 runs (127 to 140 atoms): 927 to 7,821 s each on 16 vCPUs (AMD EPYC, Intel Xeon).", "search for low forms with the learned potential PET-MAD and D3(BJ), 2 runs (132 atoms): 2,645 to 3,143 s each on 32 vCPUs (AMD EPYC).", "rev-vdW-DF2 single point in our DFT code, with a search for lower electronic states, 5 runs (127 to 140 atoms): 71 to 308 s each on 16 vCPUs (AMD EPYC, AMD EPYC 9755).", "RPBE single point in our DFT code, with a search for lower electronic states, 5 runs (127 to 140 atoms): 51 to 271 s each on 16 vCPUs (AMD EPYC, AMD EPYC 9755).", "HSE06-D3(BJ) single point in our DFT code, with a search for lower electronic states, 5 runs (127 to 140 atoms): 23 to 29 s each on one H100.", "ωB97M-V single point in our DFT code, with a search for lower electronic states, 5 runs (127 to 140 atoms): 56 to 78 s each on one H100.", "search for a molecule's low forms with the learned potential OrbMol-v2, 6 runs (2 to 18 atoms): 9 to 34 s each on 8 vCPUs (AMD EPYC, Intel Xeon).", "r²SCAN+rVV10 relaxation of a molecule in our DFT code, with the learned potential OrbMol-v2 choosing the steps, 6 runs (2 to 18 atoms): 12 to 45 s each on 16 vCPUs (AMD EPYC).", "r²SCAN+rVV10 single point of a molecule in our DFT code, with a search for lower electronic states, 6 runs (2 to 18 atoms): 32 to 104 s each on 8 vCPUs (AMD EPYC).", "rev-vdW-DF2 single point of a molecule in our DFT code, with a search for lower electronic states, 6 runs (2 to 18 atoms): 18 to 39 s each on 8 vCPUs (AMD EPYC).", "RPBE single point of a molecule in our DFT code, with a search for lower electronic states, 6 runs (2 to 18 atoms): 9 to 25 s each on 8 vCPUs (AMD EPYC).", "HSE06-D3(BJ) single point of a molecule in our DFT code, with a search for lower electronic states, 3 runs (2 to 14 atoms): 19 to 38 s each on 8 vCPUs (AMD EPYC).", "ωB97M-V single point of a molecule in our DFT code, with a search for lower electronic states, 2 runs (2 to 6 atoms): 66 to 80 s each on 8 vCPUs (AMD EPYC).", "HSE06-D3(BJ) single point of a molecule in our DFT code, with a search for lower electronic states, 3 runs (5 to 18 atoms): 10 to 11 s each on one H200.", "ωB97M-V single point of a molecule in our DFT code, with a search for lower electronic states, 3 runs (13 to 18 atoms): 18 to 20 s each on one H200.", "ωB97M-V single point of a molecule in our DFT code, with a search for lower electronic states (5 atoms): 17 s on one H100.", "a run of our DFT code that needed more memory (14 atoms): 55 s on 8 vCPUs (AMD EPYC)."]}